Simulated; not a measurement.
{"formula": "CsTl4Sb2", "space_group": "Cmmm", "property": "relaxed structure and formation energy", "method": {"name": "r²SCAN+rVV10", "program": "our DFT code"}, "notes": ["A learned potential took the relaxation's first steps, and DFT finished it. No distortion of lower symmetry was looked for, except any that an order of spins or orbitals brings, so the crystal may be unstable against one.", "The values with spin–orbit coupling rest on a further run, with no atom moved. All the others leave it out. In our tests on six compounds, our DFT code and VASP differed by 0.01 eV per atom on average in the coupling's effect on the formation energy.", "The hull is built from a list of measured and predicted phases of these elements, in the same method. Most of those were relaxed by a learned potential and then loosely by DFT, which in a few left the potential's cell as it was.", "Without spin–orbit coupling, which lowers free atoms of Tl, Pb, Bi and Po, the cohesive energy is too high.", "The states at the Fermi level are averaged over about 0.1 eV.", "A label such as Tl1 counts that element's sites, in the structure's order.", "The formation energy is relative to bcc Cs, hcp Tl and rhombohedral Sb.", "Our list of phases has no other structure of this formula, so none was compared."], "values": {"formation_energy_eV_per_atom": -0.171, "energy_above_hull_meV_per_atom": 29, "cohesive_energy_eV_per_atom": 2.43, "band_gap_eV": 0.0, "states_at_fermi_level_per_eV_per_atom": 0.31, "unenhanced_sommerfeld_coefficient_mJ_per_K2_per_mol_of_atoms": 0.73, "density_g_per_cm3": 8.13, "volume_Å3_per_atom": 34.82, "magnetic_order": "none", "formation_energy_with_spin_orbit_eV_per_atom": -0.159, "band_gap_with_spin_orbit_eV": 0.0, "states_at_fermi_level_with_spin_orbit_per_eV_per_atom": 0.37, "dimensions_of_bonding": 3, "is_polar": false, "nearest_neighbours_Å": {"Sb–Sb": 2.89, "Tl–Sb": 3.21, "Cs–Sb": 3.9}, "neighbours": {"Cs": "8 Sb at 3.90 Å and 8 Tl (4 at 4.25 and 4 at 4.26 Å)", "Tl1": "2 Sb at 3.21 Å (105° apart), 8 Tl (2 at 3.57, 2 at 3.58 and 4 at 3.62 Å) and 2 Cs at 4.26 Å", "Tl2": "2 Sb at 3.22 Å (106° apart), 8 Tl (2 at 3.57, 2 at 3.58 and 4 at 3.62 Å) and 2 Cs at 4.25 Å", "Sb": "1 Sb at 2.89 Å, 4 Tl (2 at 3.21 and 2 at 3.22 Å) and 4 Cs at 3.90 Å"}, "lowest_mixture_of_other_formulas": [{"formula": "Tl3Sb", "space_group": "P6_3/m", "share_of_atoms": 0.571, "formation_energy_eV_per_atom": -0.035, "structure_is_from": "our own calculations"}, {"formula": "CsTlSb", "space_group": "C2/m", "share_of_atoms": 0.429, "formation_energy_eV_per_atom": -0.421, "structure_is_by_analogy": true}], "energy_above_that_mixture_meV_per_atom": 29}, "structure": {"cell": {"a": 5.138, "b": 18.565, "c": 5.111}, "sites": [["Cs", "2a", 0, 0, 0], ["Tl", "4i", 0, 0.3172, 0], ["Tl", "4j", 0, 0.1828, 0.5], ["Sb", "4j", 0, 0.4222, 0.5]], "relaxed_in": "r²SCAN+rVV10", "before_relaxation": {"source": "a calculated one from the Alexandria database", "space_group": "Cmmm", "cell": {"a": 5.267, "b": 18.667, "c": 5.24}, "sites": [["Cs", "2a", 0, 0, 0], ["Tl", "4i", 0, 0.3168, 0], ["Tl", "4j", 0, 0.1816, 0.5], ["Sb", "4j", 0, 0.4223, 0.5]]}}, "notes_on_the_results": {"notes": ["The relaxed crystal is itself among the listed phases, one from Alexandria.", "No moments survive from a start with parallel spins."], "on_the_method": {"known_error": "On compounds with a large volume per atom in our tests, it missed measured formation enthalpies by 0.06 eV per atom and volumes by 1.7% on average. Its competing phases and elements may have used any of our builds. Put on one zero, their energies agreed within 0.13 meV per atom in nine of ten, but about one magnetic run in fifty ended in another state."}}, "run_times": {"relaxation_and_ground_state": ["The learned potential PET-MAD, first guess at the structure, which DFT may not use (7 atoms): 10 s on 4 vCPUs (Intel Xeon).", "Our DFT code, r²SCAN+rVV10 single point, 3 runs (7 atoms): from 4 s (189 k-points, light settings) to 10 s (189 k-points, spin-polarised, light settings) on 4 vCPUs, summing to 24 s.", "Our DFT code, r²SCAN+rVV10 relaxation, 2 runs (7 atoms): 17 s (200 k-points, 7 steps) and 22 s (384 k-points, 6 steps) on 4 vCPUs.", "Our DFT code, r²SCAN+rVV10 single point with band energies (7 atoms, 224 k-points, bands at 186 k-points): 24 s on 4 vCPUs (AMD EPYC 9R45).", "Our DFT code, r²SCAN+rVV10 single point with density of states (7 atoms, 100 k-points, 800-point k-mesh for the density of states): 13 s on 4 vCPUs (AMD EPYC 9R45).", "Our DFT code, r²SCAN+rVV10+SOC single point with density of states (7 atoms, 100 k-points, 800-point k-mesh for the density of states): 40 s on 4 vCPUs (AMD EPYC 9R45).", "Together these used 10 vCPU-minutes."]}}